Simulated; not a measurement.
{"formula": "ScRh3Zn2", "space_group": "P-3m1", "property": "Bader charges", "method": {"name": "r²SCAN, with Bader's analysis of the density", "program": "our DFT code", "known_error": "In our tests on over 100 crystals, our DFT code's and VASP's mean charges of an element differed by 0.01 e in the median, and by about 0.3 e at most, in perchlorates, where our DFT code's match a calculation with all the electrons."}, "notes": ["Sites are numbered by element in the order of the structure's list, and are given only where an element's atoms differ by 0.05 e or more.", "A Bader charge is not an oxidation state: in a salt it's usually smaller, and in an alloy it also counts how the atoms share the space.", "Our own script averages the atoms' charges, and gives any maximum of the density on a bond between two like atoms of a non-metal or metalloid to those atoms.", "Electrons between the atoms, as in an electride, count as an atom's unless the density has a maximum there."], "caution": "The crystal's structure or ground state is in some doubt; see the notes after the results.", "values": {"mean_charges_e": {"Sc": 1.58, "Rh": -0.76, "Zn": 0.35}, "charges_of_unlike_sites_e": {"Rh1": -0.8, "Rh2": -0.59, "Rh3": -0.9, "Zn1": 0.27, "Zn2": 0.43, "Zn3": 0.36}, "mean_basin_volumes_Å3": {"Sc": 9.2, "Rh": 17.9, "Zn": 11.3}}, "structure": {"cell": {"a": 4.323, "c": 10.571}, "sites": [["Sc", "2d", "1/3", "2/3", 0.1707], ["Rh", "2c", 0, 0, 0.2569], ["Rh", "2d", "1/3", "2/3", 0.4222], ["Rh", "2d", "1/3", "2/3", 0.9167], ["Zn", "1a", 0, 0, 0], ["Zn", "1b", 0, 0, 0.5], ["Zn", "2d", "1/3", "2/3", 0.6646]], "relaxed_in": "r²SCAN", "starting_structure": "a calculated one from the Alexandria database"}, "ground_state": {"method": "r²SCAN", "program": "our DFT code", "energy_above_hull_meV_per_atom": 14, "magnetic_order": "none"}, "notes_on_the_results": {"notes": ["The remaining notes are on the crystal's structure and ground state.", "The crystal lies 14 meV per atom above another structure of this formula, one from OQMD in space group P-3m1 too but with its atoms arranged differently."]}, "run_times": {"this_property": ["Our DFT code, r²SCAN single point with Bader charges (12 atoms, 576 k-points): 76 s on 4 vCPUs (Intel Xeon)."]}}